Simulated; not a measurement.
{"step": "Al(C2H5)I* → AlI* + C2H5*", "face": "Al₃Ti(110)", "about": "Part of a network of reactions for the thermal atomic layer deposition of Al3Ti on itself. The slab was cut from the crystal at rev-vdW-DF2's lattice (a = 3.833, c = 8.610 Å), and is 8.1 Å thick, with its lowest 57% of atoms held and Al outermost. In rev-vdW-DF2 it had the lowest surface energy of 23 endings of 9 low-index faces that aren't polar, each in its smallest cell, at chemical potentials midway between those of the film's equilibria with its two neighbouring solids. In rev-vdW-DF2's tests of this slab with Cl, CO and an adatom, a finer k-mesh than the energies' moved an energy of adsorption by up to 0.03 eV (1.9%), a wider cell (where the site was the same) by 0.007 eV (0.5%), and more held layers by 0.07 eV (4.5%), where the percentages are of those energies' mean size.", "method": "Plane-wave PAW DFT in our DFT code. rev-vdW-DF2 made the structures and vibrations, from starts that learned potentials proposed, and r²SCAN+rVV10, optB88-vdW and RPBE are single points on those structures. optB88-vdW is close kin to rev-vdW-DF2, so their agreement shows little, and RPBE has no dispersion, so it binds large fragments too weakly. A star marks what is adsorbed. Each fragment is alone in its cell on a clean face, where a film that grows is crowded and rough. Energies are electronic, with no zero-point energy unless they say so. The slab is Al66Ti18, with its lowest 48 atoms held, in a cell of 1.40 nm² by 25 Å, with a dipole correction. Its k-mesh is 2×2 shifted for structures and 3×3 shifted for energies, which are extrapolated from a Gaussian smearing of 0.2 eV. Each energy had a search for lower electronic states. rev-vdW-DF2's also tested for a magnet, and the other methods have spin only where it found one. Wavenumbers are with the slab held still, so by the reduced mass the stretch of a bond to one of its atoms is too low, by up to about half where that atom is much the lighter. Reactants and products are each at their lowest found, and apart, from runs that aren't among those timed here. Atoms count as bonded within 1.22 times the sum of their covalent radii plus 0.1 Å, and hollows of different stacking aren't told apart.", "search": "The learned potential PET-MAD began 18 scans and 40 guesses with the bonds half made, and refined the lowest, which it also tried at 24 other places. Another learned potential climbed from 32 copies of the lowest tops. DFT tried 4 of the lowest paths, and a lower one may exist. Moves between sites and conformers are taken to be faster than the step. One calculator jumped between all these structures, which is the likely cause of any warning on its trajectory's energy.", "known_errors": ["Against 15 barriers of small molecules on Ru, Rh, Ir and NiAl, derived from measurements (three are those of functionals that match molecular beams, one of them RPBE), the mean absolute error was 0.41 eV (46% of the mean size) in rev-vdW-DF2, 0.50 (55%) in r²SCAN+rVV10, 0.35 (39%) in optB88-vdW and 0.16 (18%) in RPBE. On average rev-vdW-DF2 put the 7 from the gas 0.56 eV (77%) too low, the 5 splittings on the surface 0.29 eV (31%) too low and the 3 recombinations 0.28 eV (22%) too high. In rev-vdW-DF2, 29 differences between them of over 0.2 eV (0.87 on average) were 58% off, and 86% had the right sign. So rev-vdW-DF2 missed our pass mark (0.2 eV and 25%, with differences under 50% off and 85% right in sign). RPBE met it. Trends between faces are barely tested. No measured case had a halogen, a precursor or a large ligand, or was on Mo or a silicide.", "In all 26 whole reactions that were checked against tabulated enthalpies (of metal halides, carbonyls and RuO₄), all four methods put the way from the gaseous precursor to the film too far uphill, by a mean 1.6 to 1.9 eV a molecule (47% to 57% of the mean size). Their spread doesn't show this error, and how it's shared among the steps is unknown.", "A random 162 steps were searched again on PET-MAD alone, about three times as hard and from another seed. In rev-vdW-DF2 its top was over 0.1 eV lower (about 14% of a typical barrier) in 24, and that much higher in 11. Only 10 of the lower ones were converged saddles that lead to the products, and those were at most 0.5 eV lower.", "As a test of the program alone, VASP made r²SCAN+rVV10 single points on the same structures for 1099 steps of smaller fragments without spin. Its barriers differed from our DFT code's by a mean 0.004 eV (0.6% of their mean size), and by at most 0.03."], "outcome": "The top is a saddle that was converged on DFT's forces, with a negative curvature along its mode. DFT relaxations from its two sides gave the structures before and after it. Those could stop at 0.05 eV/Å, so either may be a shelf and no true minimum.", "top_above_the_reactants_eV": {"rev-vdW-DF2": 0.43, "r²SCAN+rVV10": 0.44, "optB88-vdW": 0.44, "RPBE": 0.5, "range": "0.07 eV, 15% of their mean size (0.01 eV without RPBE)"}, "reaction_energy_eV": {"rev-vdW-DF2": 0.48, "r²SCAN+rVV10": 0.52, "optB88-vdW": 0.46, "RPBE": 0.37, "range": "0.15 eV, 33% of their mean size (0.06 eV without RPBE)", "signs": "agree"}, "rates": {"about": "By transition-state theory, at kT/h over the highest in free energy of the top and the two sides, with no tunnelling, diffusion or count of equivalent paths. Where two fragments meet, a constant is per site, and is to be multiplied by both coverages. The adsorbate's atoms vibrate harmonically on a rigid slab, with imaginary modes and those under 50 cm⁻¹ raised to that, which understates the entropy of what is loosely bound.", "°C": [200, 300, 400], "forward": {"rev-vdW-DF2_zero_point_change_to_the_top_eV": -0.02, "rev-vdW-DF2_prefactor_over_the_top_at_300_°C_per_s": "1.4e+12", "log10_rate_constant_per_s": {"rev-vdW-DF2": [7.8, 8.5, 9.1], "r²SCAN+rVV10": [7.7, 8.5, 9.0], "optB88-vdW": [7.7, 8.5, 9.0], "RPBE": [7.0, 7.9, 8.6], "range": [0.8, 0.6, 0.5], "range_without_RPBE": [0.1, 0.0, 0.1]}}, "backward": {"rev-vdW-DF2_zero_point_change_to_the_top_eV": -0.01, "rev-vdW-DF2_prefactor_over_the_top_at_300_°C_per_s": "9.7e+11", "log10_rate_constant_per_s": {"rev-vdW-DF2": [12.6, 12.5, 12.4], "r²SCAN+rVV10": [13.0, 12.8, 12.7], "optB88-vdW": [12.3, 12.3, 12.2], "RPBE": [10.7, 10.9, 11.1], "range": [2.3, 1.9, 1.6], "range_without_RPBE": [0.7, 0.5, 0.5]}}}, "in_rev-vdW-DF2": {"apart": {"Al(C2H5)I*": "Al to 4 Al and 1 Ti; I to 1 Al", "AlI*": "Al to 4 Al and 1 Ti", "C2H5*": "C to 1 Al"}, "along_the_path": {"before": {"eV_against_the_top_on_the_structures_mesh": -0.42, "parting_Al1–C2_Å": 1.99, "bonded": "Al to 4 Al and 1 Ti; I to 1 Al"}, "top": {"eV_against_the_top_on_the_structures_mesh": 0.0, "parting_Al1–C2_Å": 2.59, "bonded": "Al to 4 Al and 1 Ti; C to 1 Al"}, "after": {"eV_against_the_top_on_the_structures_mesh": -0.05, "parting_Al1–C2_Å": 3.28, "bonded": "Al to 4 Al and 1 Ti; C to 1 Al"}}, "at_the_top": {"bonds_to_the_slab_Å": {"Al1–Ti(s)": [2.55], "Al1–Al(s)": [2.73, 2.83, 2.94, 2.98], "C2–Al(s)": [2.1]}, "own_bonds_Å": {"C2–H3": 1.11, "C2–H4": 1.11, "C2–C5": 1.53, "C5–H6": 1.1, "C5–H7": 1.1, "C5–H8": 1.1, "Al1–I9": 2.55}, "bader_charge_e": -0.88, "bader_charges_e": {"Al1": 0.59, "C2": -0.72, "H3": -0.05, "H4": 0.01, "C5": 0.02, "H6": 0.0, "H7": -0.03, "H8": -0.01, "I9": -0.69}, "work_function_eV": {"clean": 4.3, "with_it": 4.36}, "d_band_centre_of_the_bonded_atoms_when_clean_eV": 1.23, "largest_move_of_a_slab_atom_Å": 0.26, "wavenumbers_cm-1": "47i 16 38 65 80 105 150 162 200 232 371 388 513 858 926 974 1155 1186 1363 1387 1426 1441 2831 2906 2911 2963 2980", "structure_Å": "Al1 0.00 0.00 1.24; C2 1.35 -1.93 2.32; H3 1.35 -0.95 2.85; H4 2.38 -2.27 2.51; C5 0.35 -2.88 3.00; H6 0.50 -2.93 4.09; H7 -0.70 -2.57 2.84; H8 0.44 -3.90 2.60; I9 -1.04 0.89 3.40; Ti(s) -0.03 0.12 -1.30; Al(s) 1.36 2.28 -0.02; Al(s) -1.42 -2.06 -0.07; Al(s) -1.42 2.30 -0.03; Al(s) 1.41 -2.12 0.24"}}, "notes": ["In rev-vdW-DF2, r²SCAN+rVV10 the top lies below the reactants or the products, so the barrier is only the rise to the higher of those."], "run_times": ["a search for a fragment's poses with the learned potential PET-MAD (93 atoms): 525 s on 16 vCPUs (AMD EPYC).", "a search for a step's saddles with the learned potential PET-MAD (93 atoms): 1,437 s on 16 vCPUs (Intel Xeon).", "rev-vdW-DF2 search for a saddle and its ends in our DFT code, with the learned potential PET-MAD choosing the steps, 2 runs (93 atoms): 433 to 711 s each on 16 vCPUs (AMD EPYC, Intel Xeon).", "rev-vdW-DF2 relaxation of a slab in our DFT code (84 atoms): 22 s on 16 vCPUs (AMD EPYC).", "rev-vdW-DF2 single point on a slab in our DFT code, with a search for lower electronic states, 3 runs (84 to 93 atoms): 16 to 228 s each on 16 vCPUs (AMD EPYC).", "r²SCAN+rVV10 single point on a slab in our DFT code, with a search for lower electronic states, 2 runs (84 to 93 atoms): 87 to 107 s each on 16 vCPUs (AMD EPYC).", "optB88-vdW single point on a slab in our DFT code, with a search for lower electronic states, 2 runs (84 to 93 atoms): 23 to 47 s each on 16 vCPUs (AMD EPYC).", "RPBE single point on a slab in our DFT code, with a search for lower electronic states, 2 runs (84 to 93 atoms): 21 to 120 s each on 16 vCPUs (AMD EPYC, Intel Xeon).", "searches for saddles and their ends with a learned potential, and not DFT (93 atoms): 34 s on one shared H100.", "rev-vdW-DF2 force constants of an adsorbate by finite differences in our DFT code, 2 runs (93 atoms): 300 to 307 s each on 16 vCPUs (AMD EPYC)."]}